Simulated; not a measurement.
{"formula": "Ag2HgSnSe2S2", "space_group": "C2", "property": "lattice thermal conductivity", "of": {"temperature_K": 600}, "method": {"name": "the phonons' Boltzmann equation with three-phonon, four-phonon and isotope scattering, and wave-like tunnelling between branches, on forces from r²SCAN+rVV10", "program": "The DFT code, phono3py 4.13 and FourPhonon 1.3, with our own scripts for the force constants", "known_error": "In our tests near 300 K, some in PBEsol, crystals that were too anharmonic for this method or had imaginary modes came out at 0.3 to 4 times the measured value."}, "notes": ["Se and S are ordered here on sites with like surroundings, over which a real sample may mix them at random. The conductivity is the ordered model's. Scattering by disorder is left out, so the disordered alloy's may be several times lower, above all where it mixes unlike masses.", "Wavevectors q are in the reciprocal axes of the conventional cell.", "The values leave out spin–orbit coupling.", "The remaining notes are on the crystal's structure and ground state.", "r²SCAN+rVV10 puts Cu's and Ag's filled d levels too high, so such a compound's gap is typically 0.6 to 1.1 eV too narrow, and can close."], "caution": "Some of these results are doubtful; see the notes after them.", "values": {"conductivity_W_per_m_K": null}, "structure": {"cell": {"a": 13.379, "b": 5.81, "c": 5.873, "beta": 115.6}, "sites": [["Ag", "4c", 0.2463, 0, 0.2898], ["Hg", "2a", 0, 0.5577, 0], ["Sn", "2b", 0, 0.0416, 0.5], ["Se", "4c", 0.1335, 0.7855, 0.8565], ["S", "4c", 0.1155, 0.2673, 0.3618]], "relaxed_in": "r²SCAN+rVV10", "starting_structure": "a calculated one from the Open Quantum Materials Database"}, "ground_state": {"method": "r²SCAN+rVV10", "program": "dft", "energy_above_hull_meV_per_atom": 29, "magnetic_order": "none"}, "notes_on_the_results": {"notes": ["The conductivity isn't settled, since in displacements as large as thermal motion's at 600 K the cubic forces are 35.7% of the harmonic ones, and we trust force constants of the lattice at rest only up to 30%. The fitted force constants give no imaginary phonon.", "Its phonons' widths are on average 53.9% of their frequencies, counting none as over 100%, where we trust this perturbation theory only up to 8%. Without four-phonon scattering, whose calculated rates are unsure once they are so high, the mean width would be 20.6%. The solution itself came to 0.34 W/(m K), as a mean over directions. That and the figures below may be far off, and count as no values. In our tests, crystals that were too anharmonic mostly came out at 0.4 to 0.9 times their measured conductivities, but CuI at 4 times. The force constants were fitted to the forces in 178 randomly displaced supercells, without the long-range forces of Born charges, for which the crystal's gap in r²SCAN+rVV10 is too narrow.", "By direction, the solution came to 0.34 W/(m K) along a, 0.32 along b and 0.34 along c, and its principal values are 0.32, 0.33 and 0.36. The lowest lies along b.", "The heat capacity is 1.59 MJ/(m³ K). In displacements as large as classical thermal motion's, the cubic forces are 36% of the harmonic ones. The strongest bonds set that figure, which says little of a loosely held atom. Over all the modes, most of which carry little heat, the phonons' widths are on average 53.9% of their frequencies, and would be 20.6% without four-phonon scattering. Four-phonon collisions make 61% of the scattering of those that carry the heat.", "Half of the heat is carried by phonons below 48 cm⁻¹, and nine tenths below 103, in a spectrum that reaches 340 and whose widest gap runs from 259 to 319. Half is carried by free paths of over 0.26 nm, in modes that hold 2.3% of the heat capacity. Half is carried by phonons that are faster than 1.1 km/s, and half by those that live longer than 0.23 ps. These medians follow whichever modes still carry the heat, so more scattering can raise them.", "By frequency, in steps of 25 cm⁻¹ from zero, the shares of the heat are 30, 21, 25, 13, 4, 0, 1, 0 and 2%, with 4% above 225. By branch, counted from the lowest at each wavevector, the first 6 carry 16, 9, 6, 4, 6 and 5%, and the other 18 together 55%.", "These are the 8 modes with the largest shares of the heat on this mesh of 1,430 wavevectors, each with its number of equivalent wavevectors, its frequency, speed and lifetime, and their joint share: branch 1 at q = (1/5, 0, −1/11), ×2, 7 cm⁻¹, 1.6 km/s, 4.3 ps, 2.8%; branch 1 at q = (0, 1/13, 0), ×2, 7 cm⁻¹, 1.7 km/s, 4.5 ps, 2.7%; branch 1 at q = (1/5, 1/13, −1/11), ×4, 8 cm⁻¹, 1.3 km/s, 3.5 ps, 2.5%; branch 1 at q = (1/5, 1/13, 0), ×4, 6 cm⁻¹, 1.1 km/s, 2.3 ps, 1.2%; branch 1 at q = (0, 1/13, 1/11), ×4, 7 cm⁻¹, 1.0 km/s, 2.6 ps, 1.1%; branch 1 at q = (0, 0, 1/11), ×2, 7 cm⁻¹, 1.4 km/s, 1.8 ps, 0.9%; branch 2 at q = (0, 1/13, 1/11), ×4, 10 cm⁻¹, 1.5 km/s, 0.74 ps, 0.7%; branch 2 at q = (1/5, 0, −1/11), ×2, 10 cm⁻¹, 1.6 km/s, 1.0 ps, 0.7%. The modes nearest Γ also stand for the longer waves that the mesh misses, so their shares, and those of the lowest frequencies, depend on the mesh. The four-phonon rates are sampled at random, so the lifetime and share of a mode that is scattered mostly that way can be far off.", "It would be 16% higher without four-phonon scattering, the same with one isotope of each element, and the same by relaxation times, which treat every collision as resisting the flow. Tunnelling between modes gives 94% of it, or 0.31 W/(m K), which is left out of the shares of the heat above. In grains of 100 nm, whose walls scatter every phonon, it is 0.34 W/(m K), or 100% as much. Of the heat in those grains, tunnelling aside, half is carried below 49 cm⁻¹ and nine tenths below 104, and the lowest three branches carry 30%. With the bulk crystal's tunnelling, the conductivity within such a grain is 0.34 W/(m K) along a, 0.32 along b and 0.34 along c. Tunnelling isn't calculated again for the mean values without four-phonon scattering, with one isotope of each element and in grains, but is held at 0.31 W/(m K).", "By the fitted force constants, the lowest optical mode at Γ is 18 cm⁻¹, with 41% of its kinetic energy on Hg, 40% on Ag and 14% on Se; and the lowest mode of the waves that double the cell, at the zone-boundary point q = (1, 0, 0), is 6 cm⁻¹, with 74% of its kinetic energy on Ag and 18% on Se. Under 40 cm⁻¹ the fit can be off by tens of cm⁻¹, and can hide a weak instability.", "At 600 K its phonons are strongly damped. Heat then also shifts their frequencies, which is left out, and can change the value by a third or more.", "In its harmonic spectrum, by frozen waves, a mode at Γ or on the zone's boundary is too soft, beside the calculation's noise, to be sure of its frequency or that it's real."]}, "run_times": {"this_property": ["Drawing of randomly displaced supercells: 1 s on 4 vCPUs (AMD EPYC).", "r²SCAN+rVV10 single point, 8 runs: from 53 s to 2.3 min (both of those: 40 atoms, 20 k-points) on 4 vCPUs, summing to 12 min.", "r²SCAN+rVV10 single point, 154 runs: from 12 s (24 atoms, 32 k-points) to 86 s (40 atoms, 60 k-points) on 16 vCPUs, summing to 75 min.", "r²SCAN+rVV10 single point, 20 runs: from 3 s (32 atoms, 30 k-points) to 4 s (40 atoms, 60 k-points) on one H100 GPU, summing to 72 s.", "phono3py and FourPhonon, phonon Boltzmann transport with three-phonon scattering and randomly sampled four-phonon processes, after a fit of force constants to given forces (8 atoms, 1,430 three-phonon q-points): 6.9 min on 16 vCPUs (AMD EPYC).", "Together these used 23 vCPU-hours and 72 s of an H100."]}}